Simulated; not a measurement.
{"formula": "Cs2SnSe3", "space_group": "C2/m", "property": "electric field gradients and quadrupole couplings", "method": {"name": "r²SCAN+rVV10", "program": "dft", "known_error": "In our tests on 74 crystals, 83 quadrupole couplings of various elements lay typically 10% from the measured ones, and within 25% four times in five, though small ones can be far off."}, "notes": ["The gradients are for atoms at rest. Vzz is the tensor's principal value of largest size. A coupling is the size of eQVzz/h, for the isotope's tabulated quadrupole moment Q (Stone, IAEA, INDC(NDS)-0833, 2021). A site's number counts its element's sites in the structure's order.", "Spin–orbit coupling is left out, which can move the gradients at and beside Sn. In our tests it moved some heavy elements' by next to nothing, and Bi's in Bi₂Se₃ by over half.", "The remaining notes are on the crystal's structure and ground state.", "The gap in r²SCAN+rVV10 is typically 20 to 30% too narrow, by our tests."], "caution": "Some of these results are doubtful; see the notes after them.", "structure": {"cell": {"a": 14.515, "b": 7.469, "c": 10.479, "beta": 123.91}, "sites": [["Cs", "4i", 0.0863, 0, 0.3662], ["Cs", "4i", 0.3054, 0, 0.1792], ["Sn", "4i", 0.3794, 0, 0.8106], ["Se", "4g", 0, 0.2424, 0], ["Se", "4i", 0.1948, 0, 0.7707], ["Se", "4i", 0.3901, 0, 0.5834]], "relaxed_in": "r²SCAN+rVV10", "starting_structure": "a measured one from the Crystallography Open Database"}, "values": {"sites": {"Cs1": {"Vzz_1e21_V_per_m2": 5.85, "asymmetry": 0.17, "Vzz_axis": "at 45° to its shortest bond (to Se)", "isotope": "133Cs", "quadrupole_coupling_size_MHz": 0.485, "highest_NQR_line_MHz": 0.104}, "Cs2": {"Vzz_1e21_V_per_m2": 6.1, "asymmetry": 0.21, "Vzz_axis": "at 66° to its shortest bond (to Se)", "isotope": "133Cs", "quadrupole_coupling_size_MHz": 0.506, "highest_NQR_line_MHz": 0.108}, "Sn": {"Vzz_1e21_V_per_m2": -12.9, "asymmetry": 0.81}, "Se1": {"Vzz_1e21_V_per_m2": -30.0, "asymmetry": 0.38}, "Se2": {"Vzz_1e21_V_per_m2": 37.1, "asymmetry": 0.13}, "Se3": {"Vzz_1e21_V_per_m2": 39.0, "asymmetry": 0.09}}}, "ground_state": {"method": "r²SCAN+rVV10", "program": "dft", "energy_above_hull_meV_per_atom": 0, "magnetic_order": "none"}, "notes_on_the_results": {"notes": ["Where the asymmetry is near 1, Vzz's sign and axis say little."]}, "run_times": {"this_property": ["r²SCAN+rVV10 single point with electric field gradients (12 atoms, 96 k-points): 16 s on 16 vCPUs (AMD EPYC)."]}}